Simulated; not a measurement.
{"material": "amorphous Al₇₇La₁₈Si₅ oxide", "nominal_atomic_percent": {"Al": 30.5, "La": 7.13, "O": 60.4, "Si": 1.98}, "how_its_cells_were_made": "The learned potential PET-MAD-S 1.6 cooled 6 melts of about 101 atoms (starting temperature 3200 to 3800 K) at 71 to 84 K/ps, with its pressure corrected to DFT's, to 45% of their starting temperature, and then to 300 K in a few ps. VASP, in r²SCAN+rVV10 without spin, then relaxed each glass's atoms and volume at 0 K. Springs kept the hot anions from pairing. So fast a quench leaves more disorder than a real glass has, and the composition may really crystallise or unmix.", "cell": "Number 5 of 6. One cell's values scatter about the glass's.", "atoms_in_the_cell": {"Al": 31, "La": 7, "O": 61, "Si": 2}, "structure": {"method": "A learned potential's quench, last relaxed in r²SCAN+rVV10 by our DFT code.", "cubic_cell_side_angstrom": 10.726, "positions_angstrom": {"Al": [[8.77, 7.66, 2.02], [9.21, 4.4, 7.93], [6.99, 8.09, 10.07], [7.85, 1.16, 3.59], [2.95, 7.13, 7.05], [3.01, 9.78, 6.8], [4.26, 9.72, 10.02], [7.83, 7.25, 6.97], [10.11, 2.63, 4.3], [4.02, 1.08, 1.31], [0.84, 2.48, 7.08], [1.57, 8.4, 9.38], [3.99, 3.66, 0.74], [2.61, 2.91, 3.44], [0.16, 2.23, 1.84], [9.57, 7.41, 9.29], [8.51, 5.14, 0.19], [10.04, 9.14, 3.72], [6.94, 2.04, 1.06], [4.85, 3.17, 8.55], [4.15, 7.53, 0.69], [5.38, 6.18, 8.82], [1.56, 0.77, 9.93], [7.54, 1.83, 8.77], [7.63, 8.67, 4.68], [4.97, 0.74, 4.32], [10.41, 5.08, 2.47], [3.19, 1.67, 6.07], [6.14, 9.7, 2.04], [8.61, 1.74, 6.39], [3.16, 4.39, 6.05]], "La": [[1.27, 4.5, 9.74], [4.9, 7.04, 4.24], [6.7, 4.34, 5.71], [9.26, 10.47, 0.39], [10.32, 9.79, 7.04], [10.68, 6.27, 5.53], [6.09, 10.08, 7.38]], "O": [[8.06, 8.99, 6.37], [8.19, 3.01, 7.58], [8.02, 1.72, 10.42], [4.74, 0.24, 2.67], [4.8, 9.13, 1.04], [10.08, 8.91, 1.97], [9.16, 5.99, 1.63], [0.97, 2.26, 3.44], [1.2, 2.11, 8.79], [5.87, 1.72, 8.42], [0.49, 7.06, 9.78], [4.0, 3.02, 7.01], [6.83, 7.1, 5.49], [3.84, 2.13, 4.41], [3.71, 6.29, 8.33], [5.49, 6.86, 10.48], [4.22, 0.15, 5.85], [9.4, 1.82, 2.72], [0.1, 3.88, 1.26], [6.06, 9.63, 9.69], [0.52, 1.13, 0.59], [5.25, 2.13, 0.57], [7.41, 4.03, 0.97], [9.66, 7.43, 7.53], [8.44, 5.5, 6.79], [3.9, 9.95, 8.3], [8.88, 7.7, 3.81], [10.34, 1.71, 6.03], [6.6, 0.8, 4.9], [0.3, 8.71, 5.08], [8.31, 0.58, 7.69], [5.94, 4.57, 8.39], [5.02, 4.58, 1.8], [0.95, 6.26, 2.72], [3.02, 2.48, 1.76], [6.57, 7.44, 8.22], [3.47, 6.99, 2.24], [1.8, 8.41, 7.59], [3.76, 8.28, 6.0], [7.43, 8.49, 1.19], [3.05, 8.29, 10.27], [8.74, 8.95, 9.51], [2.77, 4.66, 3.56], [6.68, 2.65, 2.81], [6.82, 5.26, 3.51], [2.11, 5.83, 6.22], [3.62, 3.56, 9.75], [9.51, 4.51, 9.63], [6.24, 8.95, 3.64], [8.36, 2.52, 4.87], [2.62, 5.02, 0.89], [0.12, 4.14, 7.38], [4.62, 5.19, 5.56], [8.17, 6.62, 10.07], [10.13, 4.42, 4.08], [1.95, 3.06, 5.8], [3.19, 0.36, 10.64], [0.75, 9.98, 9.43], [1.91, 0.51, 6.68], [7.28, 0.4, 1.9], [8.78, 10.3, 4.17]], "Si": [[6.47, 4.23, 2.35], [2.43, 5.72, 2.35]]}}, "density": {"method": "The volume that VASP's r²SCAN+rVV10 gave after the learned potential's quench.", "known_error": "It was 4% from the measured density (root mean square) in 45 oxide glasses and dense films.", "g_per_cm3": 3.82}, "thermal_conductivity": {"method": "Calculated by the harmonic theory of Allen and Feldman, in r²SCAN+rVV10 without spin, by our plane-wave PAW DFT code. That relaxed the cell's atoms again at its volume, to 0.003 eV/Å, and found its force constants by perturbation theory, at 500 eV and Γ. They were interpolated to 4×4×4 wavevectors, with the long-ranged forces of the Born charges. A mode's diffusivity sums its couplings to the others by the heat flux, and we gave that sum's delta function a Gaussian's standard deviation of 1.4 meV, which is four spacings of the lower half of the modes. The modes have Bose–Einstein statistics, and the structure is frozen at every temperature. Anharmonicity, the long free paths of sound waves, any electrons' heat and a film's interfaces are left out.", "known_error": "It usually reads low, and it failed its check on films. For about 55 bulk oxide glasses at room temperature, it gave a median 0.8 of the measured value, and 0.65 to 1.1 for eight in ten. About a quarter of those were measured as diffusivities, which we multiplied by our own heat capacities. For 19 oxide and nitride films the median was 0.8 too, but that range was 0.5 to 1.6, and it predicted the changes between one laboratory's films no better than assuming none. In–Zn and In–Ga–Zn oxides read 0.45 to 0.75, and no oxide of Hf or Zr could be checked. Other temperatures are nearly unchecked, and the cold values can be much lower still, as Si₃N₄'s was at 100 K.", "at_300_k_w_per_m_k": 1.04, "along_x_y_and_z_at_300_k_w_per_m_k": [0.998, 1.02, 1.09], "by_temperature_w_per_m_k": {"100 K": 0.434, "150 K": 0.651, "200 K": 0.819, "250 K": 0.944, "300 K": 1.04, "400 K": 1.16, "500 K": 1.23, "600 K": 1.27}}, "dielectric_response": {"method": "Perturbation theory in r²SCAN+rVV10 by our DFT code, on a shifted 2×2×2 mesh, with the ions' part from the harmonic modes at Γ. One soft mode can dominate that part in a cell.", "known_error": "These weren't themselves checked against measurements. In 356 oxide cells both constants were a median 2% above those of a method in VASP, whose static constant erred by about 25% against measured oxides. That one was 1.6 to 1.8 times too high for five of nine films with much La or Zr, and only 0.4 to 0.6 of the four highest measured constants, those of Nb₂O₅, SrTa₂O₆, LaLuO₃ and a bismuth borate.", "electronic_dielectric_constant": 3.03, "static_dielectric_constant": 12.4, "mean_born_charges_e": {"Al": 2.72, "La": 3.94, "O": -1.94, "Si": 3.15}}, "run_times": ["r²SCAN+rVV10 relaxation, perturbation theory with a field and Allen–Feldman sums in our DFT code (101 atoms): 388 s on 16 vCPUs (AMD EPYC)."]}